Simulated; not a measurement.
{"defect": "a dangling bond on C, backed by three Si (a C adatom over a second-layer C)", "passivant": "F", "place": "0.4 Å into the amorphous SiO₂ from interface 1, the Si face, (0001), of 4H-SiC under SiO₂", "stack": "SiO₂ on the polar faces of 4H-SiC", "series": ["one dangling bond's passivants (at H182, a dangling bond on C, backed by three Si (a C adatom over a second-layer C)) in a stack of SiO₂ on the polar faces of 4H-SiC, by the passivant", "F on the dangling bonds in a stack of SiO₂ on the polar faces of 4H-SiC"], "model": "The clean cell has 282 atoms and is 11.1 × 11.1 Å in the plane. It repeats 15 Å of 4H-SiC and 11 Å of amorphous SiO₂, with no vacuum. In the plane the 4H-SiC has r²SCAN's lattice constant (a = 3.078 Å). The film is one small, fully bonded network of about 2.2 g/cm³, which stands in for the glass. Interface 1 has 11 Si–O bonds to the film, with one C adatom on three Si. Interface 2 has eight C–Si and three C–O bonds to the film. The cell is one of 48 networks that were annealed by switching bonds under a model of springs, with eight H atoms on chosen sorts of site. The learned potential PET-MAD relaxed the lowest, and r²SCAN chose among eight for a low energy, a clean gap, a small field in the channel and a usual density. The cell was aged until 47 anneals and pushes with PET-MAD proposed nothing that r²SCAN put 0.01 eV lower. r²SCAN then relaxed its atoms and its period. A real interface has many local structures, and this is only one.", "method": "Plane-wave PAW DFT in our DFT code, with waves that fade out about a cutoff of 510 eV and end at 561, the one k-point (¼, ¼, ¼) and 0.01 eV of Gaussian smearing. The meta-GGA r²SCAN and the screened hybrid HSE06 each relaxed all the atoms, at a fixed lattice. The learned potential PET-MAD, which knows no charge, relaxed 11 starts of the bare defect and 40 with the passivant, and proposed their forms. Rough neutral single points, and then the relaxed states' orbitals, suggested which charges could be stable with the Fermi level between about -1.6 and 4.7 eV on HSE06's scale below. No charge past ±4 was tried, nor past ±2 in a cell that differs from the clean one only by an O atom or an added H. r²SCAN relaxed the likeliest forms, and any that were built by rule, with the charge +1, 0 or −1 when bare and 0 with the passivant. In each charge that the passivated one held, it also relaxed any new form among the lowest two that another learned potential found from those forms and 32 or more distortions. For the passivated defect that search had two rounds, whose starts and forms are counted together, repeats included. The second had more and other distortions, and handed up to twice as many forms to r²SCAN. HSE06 relaxed the lowest of them, and further starts. Each charge's lowest state was then solved again with a free spin and a search for lower electronic states. A charge counts only if it stays at the defect, and its periodic images are removed by this study's own solution of Komsa and Pasquarello's model for layered dielectrics. The single points are only of the charges that HSE06 holds. So small a cell can't show a shallow level. A layer's band edges are calculated apart, in the same functional on a k-mesh, and lined up by the potential at its inner atoms. They are the bulk material's, and lack a thin layer's confinement, though a monolayer's are those of the lone sheet. A crystal's have r²SCAN's shift from spin–orbit coupling, which nothing else has, and a glass's lie in the tails of its bands. No energy has vibrations or temperature.", "known_errors": "Against 10 measured activation energies of H₂'s reaction with dangling bonds and of the H's loss, with zero-point terms, HSE06 was 0.35 eV off on average (16% of their size). That missed our marks, but beat predicting no change between like cases. The others' mean misses were: HISS 0.36 eV (17%), r²SCAN 0.39 eV (18%). At the Si and Ge of a channel, its barriers counted from H₂ in the gas were on average 0.33 eV too low (21%), and its energies to free an H atom 0.48 eV too high (18%). Some of the measured barriers count from H₂ dissolved in the oxide, which could move that first error by 0.1 eV (6%) either way. Those are all in Si, SiGe, SiC or SiO₂, and no other material's, passivant's or step's energy was checked. r²SCAN's anharmonic X–H stretches were on average 2.6% from 12 measured ones, some of them on free surfaces. That failed our check, as it did no better between like cases than predicting no change. Against 10 measured levels of dangling bonds at Si and SiC under SiO₂, HSE06 was 0.58 eV off on average (28% of the gap). That failed our check, as it did no better between like cases than predicting no change. On Si its +1/0 levels were on average 0.31 eV too low (28%), and its 0/−1 levels 0.13 eV too high (12%). On SiC those of a C adatom over a second-layer C, which may not be the measured centre, were 2.01 eV too high (62%). On the hollow site, which was tried afterwards, its +1/0 level was 0.43 eV too low (13%), and its 0/−1 level 0.92 eV too high (28%). Against 46 measured levels of main-group defects in bulk crystals, placed in the middle of such stacks' channels, HSE06 gave a value for 43, and was 0.13 eV off on average (7% of the gap). That missed our marks, but beat predicting no change between like cases. Against 24 measured levels of transition metals placed likewise, HSE06 was 0.18 eV off on average (13% of the gap). That passed our check. Against 9 measured levels in insulators, which are less surely assigned, HSE06 gave a value for 7, and was 0.54 eV off on average (8% of the insulator's calculated gap), mostly too low. That missed our marks, but beat predicting no change between like cases. Against 36 measured valence offsets at insulators, HSE06 was 0.73 eV off on average (36% of their size), mostly too low. That missed our marks, but beat predicting no change between like cases. HSE06's isotropic hyperfine couplings were a median of 22% from 9 measured ones. That missed our marks, but beat predicting no change between like cases. This stack's HSE06 barrier for holes from 4H-SiC into amorphous SiO₂, at its (0001) face, is 0.64 eV (23%) under the median of 4 laboratories' measurements, which span 1.1 eV. This stack's HSE06 barrier for electrons from the valence edge of 4H-SiC into amorphous SiO₂, at its (0001) face, is 0.72 eV (12%) under one laboratory's measurement. A 4×4 k-mesh moved r²SCAN's formation energies of seven defects by up to 0.03 eV (about 1%) in a stack on Si that is 12 Å wide, and a Si vacancy's by 0.18 eV (about 5%) in one of 11 Å. The search for forms had one round unless the method says two, and it can miss a lower one, above all in a glass. After one round, a harder search put some charge over 0.1 eV lower in r²SCAN in 18 of 70 random defects, by 0.55 eV on average (19% of those formation energies) and up to 1.3. After two, a third round did so in 8 of 50 others, by 0.47 eV on average (23% of those formation energies) and up to 1.0. A state with fewer than two unpaired electrons had our DFT code's light search for lower electronic states, and its standard one lowered none of 180 such states. In 139 defects, VASP's r²SCAN levels on the same structures differed by 0.02 eV on average (0.8% of the first layer's HSE06 gap). In 73 cases drawn at random, a wider search from another seed found a passivated form over 0.1 eV lower in r²SCAN for 21, by up to 3.44 eV (74% of its binding energy). In 69 cases, VASP's r²SCAN binding energy on the same structures differed by 0.03 eV on average (0.5%).", "notes": ["The stack was built round an H atom at this site, so a larger passivant may have less room than one that was there as the insulator grew.", "In each charge the search preferred forms in which the passivant stays as a cap on that atom. One with other bonds can be lower.", "The lone interstitial: In HSE06's charge +1 it brings the new bonds Si87–F283 and C102–F283. In HSE06's charge −1 it brings the new bonds Si113–F283, Si116–F283 and Si117–F283.", "Bare: The defect may have further levels in its own layer's wider gap, since a charge whose orbital lies in the bands of 4H-SiC can't be kept on it here.", "Bare: At a level outside the gap of 4H-SiC, one of the two charges would in time give its carrier to those bands. It stays at the defect here, since this thin cell's gap is wider or its own atoms hold it.", "With the passivant: No other charge was run, as no form had an orbital at the defect that could take one in that range. This cell can't show a shallow level.", "With the passivant: The defect may have further levels in its own layer's wider gap, since a charge whose orbital lies in the bands of 4H-SiC can't be kept on it here.", "The interstitial F that some binding energies count from isn't at the named place in every charge. In HSE06 its charge −1 lies 5.1 Å into the 4H-SiC."], "conventions": "Edges, levels and orbitals count from each functional's own valence edge of 4H-SiC, where that layer comes nearest to the bare defect, though a lone interstitial inside that layer counts from the edge at its own place. A built-in field makes that edge vary with depth, which moves any energy that changes the charge. A binding energy is what it takes to remove the passivant, and a reaction energy is negative where passivation gives energy off. An energy at an edge or at mid-gap has the Fermi level there in 4H-SiC, and each defect in its lowest held charge. Atoms keep their numbers in the clean stack, added ones follow those, and z runs across the layers. Each near atom is at its periodic image nearest the defect, so a bond may cross the cell's edge. An IAO charge is an atom's charge in our DFT code's intrinsic atomic orbitals.", "band_edges_eV": {"HSE06": {"4H-SiC": {"valence": 0.0, "conduction": 3.13}, "amorphous SiO₂": {"valence": -2.2, "conduction": 5.27}}, "HISS": {"4H-SiC": {"valence": 0.0, "conduction": 3.67}, "amorphous SiO₂": {"valence": -2.58, "conduction": 5.97}}, "TASK": {"4H-SiC": {"valence": 0.0, "conduction": 2.96}, "amorphous SiO₂": {"valence": -2.04, "conduction": 6.45}}, "r²SCAN": {"4H-SiC": {"valence": 0.0, "conduction": 2.6}, "amorphous SiO₂": {"valence": -1.78, "conduction": 4.58}}, "G₀W₀ from HSE06, in the bulk crystal, on HSE06's scale, with no like correction to the defect's levels": {"known_error": "G₀W₀'s edges aren't shown to be better than the hybrids'. It has no vertex terms or vibrations, its gap of Si is 1.41 eV, or 26% over the 1.12 measured at room temperature, and a start from r²SCAN made seven crystals' gaps 6 to 15% narrower.", "4H-SiC": {"valence": -0.68, "conduction": 3.01}}}, "binding_energy_eV": {"against a free F atom": {"with both in charge 0": {"HSE06": 4.76, "HISS": 4.76, "r²SCAN": 4.77}, "at the valence edge": {"HSE06": 2.27, "HISS": 1.92, "r²SCAN": 2.77}, "at mid-gap": {"HSE06": 3.84, "HISS": 3.75, "r²SCAN": 4.07}, "at the conduction edge": {"HSE06": 4.76, "HISS": 4.76, "r²SCAN": 4.77}}, "against interstitial F, as found at one place 7.3 Å into the 4H-SiC": {"at the valence edge, where HSE06 gives that the charge +1": {"HSE06": 2.05, "r²SCAN": 2.72}, "at mid-gap, where HSE06 gives that the charge −1": {"HSE06": 4.24, "r²SCAN": 4.1}, "at the conduction edge, where HSE06 gives that the charge −1": {"HSE06": 3.59, "r²SCAN": 3.5}}}, "reaction_energy_at_mid-gap_eV": {"exchanging atoms with F₂ molecules": {"HSE06": -3.07, "HISS": -3.1, "r²SCAN": -3.21}, "from HF, giving off 1/2 H₂": {"HSE06": -0.16, "HISS": -0.06, "r²SCAN": -0.39}}, "effect on the gap of 4H-SiC": {"bare, it has a deep level in the gap; with the passivant, it is neutral across the gap": ["HSE06", "HISS", "r²SCAN"]}, "lowest_held_charges_as_the_Fermi_level_rises_through_that_gap": {"bare": {"HSE06": ["+1", "0"], "HISS": ["+1", "0"], "TASK": ["+1", "0", "−1"], "r²SCAN": ["+1", "0"]}, "passivated": {"HSE06": ["0"], "HISS": ["0"], "r²SCAN": ["0"]}}, "charge_transition_levels_eV": {"bare": {"+1/0": {"HSE06": 2.48, "HISS": 2.84, "TASK": 2.08, "r²SCAN": 2.0}, "0/−1": {"HSE06": 3.26, "HISS": 3.79, "TASK": 2.9, "r²SCAN": 2.85}}, "passivated": "No deep level was found."}, "agreement_of_the_functionals": {"spread_of_the_binding_energy_at_mid-gap": "0.32 eV, or 8% of HSE06's binding energy", "all_give_the_reaction_with_the_elements_one_sign": true, "all_give_one_effect_on_the_gap": true}, "bare_at_mid-gap_in_HSE06": [{"charge": "+1", "net_spin_moment_mu_B": 0, "atoms": [{"atom": "C181", "bonds_angstrom": {"C160": 1.674, "Si178": 1.901, "Si176": 1.901, "Si175": 1.908}, "bond_angles_degrees": [62.8, 62.9, 63.1, 100.5, 101.0, 101.2], "iao_charge": -0.64, "iao_charge_in_the_clean_stack": -0.78}], "new_bonds_angstrom": {"C160–C181": 1.67}, "largest_move_of_a_host_atom_angstrom": {"within 5 Å": 0.48, "beyond": 0.04}, "included_correction_for_periodic_images_eV": 0.09}], "passivated_in_HSE06": [{"charge": "0", "net_spin_moment_mu_B": 0, "atoms": [{"atom": "F283", "bonds_angstrom": {"C181": 1.333}, "iao_charge": -0.26}, {"atom": "C181", "bonds_angstrom": {"F283": 1.333, "Si178": 1.991, "Si176": 2.022, "Si175": 2.033}, "bond_angles_degrees": [83.6, 83.9, 84.2, 127.7, 130.2, 130.4], "iao_charge": -0.3, "iao_charge_in_the_clean_stack": -0.78}], "new_bonds_angstrom": {"C181–F283": 1.33}, "largest_move_of_a_host_atom_angstrom": {"within 5 Å": 0.29, "beyond": 0.09}, "included_correction_for_periodic_images_eV": 0.0, "near_atoms_angstrom": {"F283": [0.02, 0.03, 0.67], "C181": [-0.02, -0.03, -0.67], "Si178": [1.45, 0.35, -1.95], "Si176": [-1.15, 1.0, -1.99], "Si175": [-0.42, -1.6, -1.9], "C160": [-0.04, -0.12, -2.92], "O244": [-0.15, -0.74, 3.03], "O224": [-2.55, 0.84, 1.94], "H191": [1.58, -2.61, 1.34], "O230": [-3.23, -0.81, -0.16], "O278": [-1.35, -2.66, 1.61], "Si200": [-0.2, -2.32, 2.7], "O247": [0.12, 2.0, 3.04], "O190": [1.22, -2.85, 2.2], "C153": [2.05, 2.09, -2.48], "C152": [2.9, -0.83, -2.37], "C163": [-0.87, 2.82, -2.49], "C159": [0.81, -3.01, -2.33], "Si203": [-0.17, 0.63, 3.87]}}], "run_times": ["r²SCAN relaxation in our DFT code, 23 runs (281 to 283 atoms): 48 to 375 s each on 16 vCPUs (AMD EPYC, AMD EPYC 9755, Intel Xeon, Intel Xeon 6975P-C).", "search of the defect's forms with the learned potential PET-MAD, 5 runs (281 to 283 atoms): 356 to 1,468 s each on 16 vCPUs (AMD EPYC, Intel Xeon).", "r²SCAN single point with a search for lower states in our DFT code, 8 runs (281 to 283 atoms): 86 to 280 s each on 16 vCPUs (AMD EPYC, AMD EPYC 9755, Intel Xeon 6975P-C).", "r²SCAN rough single points on the proposed forms in our DFT code, 8 runs (281 to 283 atoms): 27 to 239 s each on 16 vCPUs (AMD EPYC, Intel Xeon, Intel Xeon 6975P-C).", "HSE06 relaxation in our DFT code, 8 runs (281 to 283 atoms): 171 to 1,513 s each on 16 vCPUs (AMD EPYC, Intel Xeon 6975P-C, Intel Xeon Platinum 8488C).", "HSE06 single point with a search for lower states in our DFT code, 4 runs (281 to 282 atoms): 28 to 35 s each on one H200.", "HISS single point with a search for lower states in our DFT code, 3 runs (281 to 282 atoms): 53 to 64 s each on one H200.", "HISS single point with a search for lower states in our DFT code (281 atoms): 55 s on one H100.", "TASK single point with a search for lower states in our DFT code, 4 runs (281 to 282 atoms): 84 to 130 s each on 16 vCPUs (AMD EPYC).", "relaxations with a learned potential, and not DFT, 8 runs (282 to 283 atoms): 8 to 15 s each on one shared H100.", "HSE06 single point with a search for lower states in our DFT code, 4 runs (282 to 283 atoms): 479 to 1,158 s each on 32 vCPUs (AMD EPYC, AMD EPYC 9755).", "HISS single point with a search for lower states in our DFT code (282 atoms): 999 s on 32 vCPUs (Intel Xeon)."]}